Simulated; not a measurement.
{"formula": "Zr8Pd3In", "space_group": "P4/mmm", "property": "optical response and colour of a metal", "method": {"name": "r²SCAN", "program": "dft", "known_error": "In our tests on 21 metals, its reflectance near 633 nm missed the measured one by 4 percentage points in the median, but by 19 to 28 in copper, TiN and AuAl₂, and in an earlier test by 38 in VN."}, "notes": ["The spectrum is that of independent particles, without local fields or spin–orbit coupling. The free electrons' damping isn't calculated, but taken as 0.1 eV. The transitions between bands are smeared by 0.1 eV, and their lifetimes, which would smooth peaks and dips, are left out.", "A reflectance is a flat surface's at normal incidence, and the colour is that of its mirror reflection in daylight. They and ε are means over polarisations. The film is free-standing and has that mean ε, and the sunlight is AM1.5G. The sphere is far smaller than the wavelength, and a value for a range is a mean over photon energy.", "The lowest plasmon is taken as the first energy at which ε₁ rises through zero with an ε₂ under 2, or under 5 if that zero is sharp. The strongest peak of energy loss can lie far higher. Over 8 eV ε₁ often grazes zero, so the plasmon can be many eV wide, and another zero could have counted. Its energy hasn't been tested against measurement."], "values": {"unscreened_plasma_energy_of_free_electrons_eV": 3.64, "least_unscreened_plasma_energy_over_polarisations_eV": 2.78, "polarisation_of_plasmon_and_onset": "across c", "lowest_plasmon_eV": 14.32, "interband_onset_eV": null, "reflectance_percent": {"450 nm": 58, "550 nm": 60, "633 nm": 61, "650 nm": 61}, "permittivity_at_633_nm": {"ε1": -3.0, "ε2": 27}, "interband_ε2": {"0.5 eV": 53, "0.75 eV": 41, "1 eV": 34, "1.25 eV": 32, "1.5 eV": 34, "2 eV": 27, "3 eV": 13, "5 eV": 9.6}, "plasmonic_quality_−ε1/ε2_at_633_nm": 0.11, "colour_CIELAB": {"L*": 82, "a*": 0, "b*": 2, "C*": 2}, "sunlight_absorbed_by_an_opaque_piece_percent": 39, "daylight_through_a_10_nm_film_percent": 18, "width_of_hyperbolic_range_eV": 0.0, "absorption_of_a_small_sphere_in_water_um2_per_um3": {"400 to 700 nm": 14, "700 to 1350 nm": 3.9}, "mean_interband_ε2_from_800_to_2500_nm": 37}, "structure": {"cell": {"a": 3.332, "c": 22.417}, "sites": [["Zr", "2g", 0, 0, 0.1657], ["Zr", "2g", 0, 0, 0.3173], ["Zr", "2h", 0.5, 0.5, 0.0755], ["Zr", "2h", 0.5, 0.5, 0.4094], ["Pd", "1a", 0, 0, 0], ["Pd", "2h", 0.5, 0.5, 0.2419], ["In", "1b", 0, 0, 0.5]], "relaxed_in": "r²SCAN", "starting_structure": "a calculated one, made by putting other elements into a structure from the Materials Project or the Crystallography Open Database and relaxing it with the learned potential PET-OMat"}, "ground_state": {"method": "r²SCAN", "program": "dft", "energy_above_hull_meV_per_atom": 24, "magnetic_order": "none"}, "notes_on_the_results": {"notes": ["The free electrons' plasma energy is 3.64 eV (4.0 across c and 2.8 along c). The plasmon is given for light polarised across c, where the crystal conducts best. That polarisation's ε₁ first rises through zero at 0.71 eV, but with an ε₂ of 40 that is too damped to count as a plasmon. The lowest zero that is sharp, or has little loss, is the plasmon at 14.32 eV.", "Up to 8 eV, the mean ε₂ of the transitions between bands has a local peak of 13 at 4.6 eV. For light polarised across c, the ε₂ of the transitions between bands is already over 1 at 0.3 eV, the lowest energy that is looked at, so no onset is given. A clear window, in which it stays under 1 just above the plasmon, is looked for only where the plasmon lies under 5 eV.", "The absorption of a small sphere of it in water has no strong, clear peak between 0.5 and 5 eV, but rises to 56 μm² per μm³ by 5 eV. The sphere's plasmon needs ε₁ near −3.5 and a small ε₂.", "From 3.54 eV to 4.18 eV, ε₁ is negative for one polarisation and positive for another, and that is the widest of several such stretches. But to count as hyperbolic it has to be larger in size than ε₂ in both, and no such range is 0.05 eV wide. Within that stretch it comes nearest at 3.88 eV, where ε is −1.1 + 10i across c and 2.5 + 11i along c."]}, "run_times": {"this_property": ["r²SCAN single point with independent-particle optics (12 atoms, 242 k-points, 212 bands, k·p interpolation between the k-points): 3.4 min on 4 vCPUs (Intel Xeon)."]}}